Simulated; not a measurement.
{"formula": "AlWO4", "space_group": "Cmmm", "property": "a calculation that gave no result", "of": {"calculation": "a search for hops in a learned potential", "settings": {"ion": "Al", "by": "interstitial"}}, "method": {"name": "a search for hops in a learned potential, for the crystal as relaxed in r²SCAN+U (U = 3 eV on W)", "program": "UPET 0.3.1, and the DFT code"}, "notes": ["The remaining notes are on the crystal's structure and ground state.", "A measured crystal that otherwise matches it is reported with a distortion to a lower symmetry, which the calculated one lacks.", "The gap in r²SCAN+U may be too narrow, but a U on Mo or W can also open a gap in a crystal that is really a metal.", "The magnetic orders were compared without spin–orbit coupling, which is strong on W, and can change which is lowest.", "r²SCAN+U can choose the wrong magnetic order, or give one to a crystal that really has none.", "A U can give moments to a compound with one d electron that really has none, as it does the metal SrVO₃, and VO₂, whose ions really pair."], "caution": "The crystal's structure or ground state is in some doubt; see the notes after the results.", "structure": {"cell": {"a": 6.304, "b": 6.469, "c": 2.96}, "sites": [["Al", "2a", 0, 0, 0], ["W", "2c", 0.5, 0, 0.5], ["O", "4h", 0.1973, 0, 0.5], ["O", "4i", 0, 0.2906, 0]], "relaxed_in": "r²SCAN+U (U = 3 eV on W)", "starting_structure": "a calculated one from the Materials Project"}, "ground_state": {"method": "r²SCAN+U", "program": "dft", "energy_above_hull_meV_per_atom": 7, "magnetic_order": "antiferromagnetic"}, "notes_on_the_results": {"notes": ["No barrier is given for interstitial Al, since the search in the learned potential failed to reach the saddle of a hop that may decide the barrier. So DFT had no sound path to calculate. The search ran in the learned potential PET-OMat, in a supercell of 72 atoms that repeats every 9.0 Å, with the crystal's lattice held. The interstitial and its saddles were then relaxed again in a cell of 288 atoms (12.9 Å), whose energies are given. The potential has no notion of charge. The interstitial can rest in several forms. Form A is at (0.25, 0.25, 0.50), with 6 O at 1.78 to 1.96 Å and 2 W at 2.56 Å. Form B, which is 0.24 eV higher, is at (0.25, 0.25, 0.00), with 6 O at 1.78 to 1.95 Å and 2 Al at 2.49 Å. Energies are counted from the interstitial's lowest form. The interstitial's lowest hops are one from form A to form B, of 1.48 Å along c, with its saddle at 0.50 eV; one from form A to form B, in which 2 atoms move together, by 2.70 and 2.26 Å, at 0.88 eV (1.55 in the smaller cell); one from form B to form B, in which 2 atoms move together, by 2.26 and 2.26 Å, at 0.88 eV (1.56 in the smaller cell); one from form B to form B, of 4.32 Å along ⟨102⟩, at 1.29 eV (2.05 in the smaller cell); one from form A to form A, of 3.15 Å along a, at 1.29 eV (2.13 in the smaller cell). Of 33 candidate hops, 16 were followed to a saddle, and 10 of those proved to be several hops in a row. As the potential relaxes them, without DFT, the hops that it followed to a saddle cross the crystal along c at 0.50 eV, which is at best an upper limit. That figure doesn't count as a value. Halfway along, and roughly relaxed by the potential in the smaller cell, one hop whose saddle wasn't reached lies at 0.46 eV. The search broke down there, so that is no result. Its band had its highest image at 16.20 eV when given up, which is no result either. Every barrier, place, length and energy here, but the perfect crystal's, comes from structures that the learned potential relaxed and DFT didn't. Fixed settings of the search for hops, unless a run says otherwise: BFGS relaxes the defect's forms to 0.015 eV/Å or for 150 steps, whichever comes first. Each hop is first relaxed halfway along, in up to 5 of the roomiest ways past the atoms in between. Only hops that may bear on a barrier, and a few more, get a band, by one of those ways. Another way gets one only if its middle lies below that band's top, so a lower way can be missed. A band starts with 5 to 9 images between its ends, and has springs of 1 eV/Å² and the improved tangent. FIRE moves it to 0.3 eV/Å or for 25 steps, and then, with its top image climbing and looser limits for the others, to 0.04 eV/Å or for 80 steps. A band that passes a resting place is split there. A top image that hasn't settled is then moved on its own, by BFGS. A hop is given up if its ends relax to other places, if over 0.12 eV/Å is left on its top image, or if an atom jumps over 2.2 Å between images. In a larger cell BFGS relaxes each form and saddle to 0.01 eV/Å or for 110 steps, with a saddle kept from moving along its band. Any band still running 120 minutes into the search is stopped, and so is any relaxation at 180 minutes. Within one search, any second potential only recalculates the energies, with no atom moved, and its figures aren't given here.", "The remaining notes are on the crystal's structure and ground state.", "The crystal lies 7 meV per atom above another structure of this formula, a measured one (COD 1544388) in space group C2/m.", "A U works against bonds between atoms of Mo or W, and favours moments in their place: in our tests with r²SCAN, it removed the pairs of MoO₂'s measured structure, and took the real La₂Mo₂O₇ from 9 to 67 meV per atom above the hull. Here such atoms have moments and lie near enough to bond, so those moments, the structure and any gap may be false, and the crystal may seem more stable than it is."]}, "run_times": {"this_calculation": ["The learned potential PET-OMat, relaxations and nudged elastic bands for an interstitial's hops, then single points of the smaller cell in MACE-MPA-0 (73 atoms, at least 16 paths, minima and saddles relaxed again with 289 atoms): 71 min on 16 vCPUs (AMD EPYC)."]}}